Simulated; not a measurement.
{"material": "amorphous Ta₅₇Ti₄₃ oxide", "family": "optical oxide films and glasses", "design": {"base": "Ta", "second": "Ti", "second_percent": 43, "third": null, "third_percent": 0, "fourth": null, "fourth_percent": 0}, "nominal_atomic_percent": {"O": 69.56, "Ta": 17.35, "Ti": 13.09}, "method": "One cell of this glass, which learned potentials quenched from the melt and DFT then relaxed. One cell's values scatter about the glass's. Springs kept the hot anions from pairing. So fast a quench leaves more disorder than a real glass has, and the composition may really crystallise or unmix. VASP then calculated the cells in r²SCAN+rVV10 at one k-point, without spin. A cell counts as relaxed if no force is over 0.15 eV/Å. A learned potential proposes how the ions follow a strain or a field, and directions in which it slides are pinned. That can leave one cell's modulus a fifth too high. The moduli are Voigt's averages, an upper bound. Neighbours are counted within 1.32 times the cation's usual distance to its three nearest anions, and their means are over the cations. The mean bond length averages each kind of bond's median. The formation energy is from the elements' crystals and molecules, whose runs had their own cutoff and k-meshes, with no correction. The electrons' responses are plain r²SCAN's. The spectrum is of independent electrons on a finer mesh, with the empty bands raised by HSE06's shift. Tauc's line is fitted where α is 30,000 to 200,000 per cm, and no gap is given where it ends well below the cells' lowest transitions. The index is at 633 nm, from ε∞ in a finite field, with that spectrum's dispersion.", "check_against_measurements": {"summary": "Against measurements on dense films and bulk glasses of oxides and oxynitrides, this method's mean error, and its root-mean-square error in a change, were: density 1% low and 5% (45 cases); Young's modulus 18% low and 21% (29 cases); index 1% high and 3% (34 cases); dielectric constant κ 3% low and 37% (76 cases); Tauc gap 13% low and 23% (31 cases, and 1 with no value). Over amorphous materials of all sorts, they were 1% high and 2% for 50 bond lengths, and 1% high and 13% for 53 coordination numbers. No formation energy or thermal conductivity was compared.", "properties": {"density": {"bar": "met", "least_change_taken_as_resolved": "12%"}, "Young's modulus": {"bar": "missed, with an error in a change of 21% (23% among films), against a bar of 11% and 64% for predicting no change", "least_change_taken_as_resolved": "26%"}, "refractive index": {"bar": "missed, with an error in a change of 4.1% among films, against a bar of 3.5% and 19% for predicting no change", "least_change_taken_as_resolved": "7%"}, "dielectric constant κ": {"bar": "missed, with an error in a change of 37% (45% among films), against a bar of 15% and 90% for predicting no change", "least_change_taken_as_resolved": "57%"}, "Tauc gap": {"bar": "missed, with an error in a change of 23%, against a bar of 9% and 39% for predicting no change", "least_change_taken_as_resolved": "26%"}, "mean bond length": {"bar": "missed, with an error in a change of 2.7% among films, against a bar of 2% and 22% for predicting no change", "least_change_taken_as_resolved": "4%"}, "mean coordination number": {"bar": "missed, with an error in a change of 13% (15% among films), against a bar of 10% and 69% for predicting no change", "least_change_taken_as_resolved": "17%"}}}, "atoms_in_the_cell": {"O": 68, "Ta": 16, "Ti": 14}, "density_g_per_cm3": 6.47, "youngs_modulus_gpa": 111.393, "mean_coordination": 5.8, "mean_bond_length_angstrom": 1.955, "formation_energy_ev_per_atom": -3.15, "static_dielectric_constant": 23.349, "refractive_index": 2.293, "tauc_gap_ev": 4.121, "bulk_modulus_gpa": 92.037, "shear_modulus_gpa": 42.9, "electronic_dielectric_constant": 4.995, "hse06_gap_between_levels_at_gamma_ev": 4.028, "failures": [], "structure_from_the_learned_potential": {"cubic_cell_side_angstrom": 10.621, "positions_angstrom": {"O": [[10.4, 10.01, 7.155], [8.015, 2.774, 0.83], [5.653, 0.724, 9.026], [6.129, 8.289, 9.049], [9.53, 8.09, 9.158], [1.636, 5.981, 2.054], [1.761, 8.174, 8.041], [3.481, 0.575, 10.395], [9.571, 0.848, 10.062], [5.37, 5.108, 7.511], [9.977, 10.562, 4.729], [10.002, 1.453, 2.262], [7.23, 2.963, 9.005], [6.468, 0.487, 6.338], [4.738, 2.985, 10.352], [9.901, 2.232, 5.411], [6.932, 3.273, 6.231], [4.566, 1.46, 4.3], [2.116, 4.462, 10.215], [8.266, 9.712, 2.413], [8.073, 10.162, 8.459], [4.327, 9.713, 7.813], [9.057, 4.491, 7.333], [9.964, 7.347, 6.627], [8.242, 5.511, 5.126], [1.892, 1.964, 4.824], [9.222, 5.722, 10.075], [3.892, 6.695, 9.984], [5.387, 6.174, 5.109], [1.464, 6.97, 10.532], [0.541, 5.7, 8.45], [6.562, 8.513, 6.43], [0.408, 7.803, 3.951], [8.66, 3.371, 3.696], [2.99, 4.9, 4.26], [2.537, 2.399, 8.892], [0.164, 5.095, 4.194], [7.243, 7.602, 0.982], [7.363, 1.299, 3.576], [0.843, 9.781, 10.219], [5.614, 3.834, 3.536], [8.549, 8.232, 4.59], [2.383, 0.182, 7.19], [10.409, 3.297, 9.507], [3.106, 7.574, 3.189], [0.712, 4.142, 6.41], [3.988, 7.143, 7.479], [4.515, 1.917, 7.227], [5.28, 9.688, 2.546], [7.081, 4.997, 1.972], [3.08, 8.84, 1.112], [6.998, 0.201, 0.39], [1.324, 1.756, 0.606], [6.557, 5.496, 9.733], [7.554, 6.398, 7.511], [6.718, 7.193, 3.462], [4.068, 9.245, 5.098], [4.257, 3.604, 5.67], [2.463, 6.874, 5.651], [9.476, 6.708, 1.828], [10.412, 4.116, 1.349], [0.567, 1.88, 7.493], [2.341, 0.028, 2.705], [4.472, 5.971, 1.794], [1.525, 9.469, 5.442], [3.092, 2.989, 2.137], [2.771, 4.922, 7.728], [5.902, 1.909, 1.741]], "Ta": [[6.336, 1.945, 10.386], [7.203, 7.046, 5.432], [7.151, 4.331, 7.744], [1.58, 6.293, 3.956], [2.973, 8.919, 6.682], [9.67, 4.153, 5.425], [3.319, 2.849, 3.996], [2.072, 10.574, 0.735], [2.279, 6.541, 8.806], [6.366, 9.868, 7.816], [1.125, 3.61, 8.236], [9.934, 2.368, 0.523], [10.29, 8.781, 5.405], [3.864, 5.412, 6.136], [3.621, 9.379, 3.282], [9.902, 9.916, 8.959]], "Ti": [[7.118, 3.155, 2.652], [5.427, 6.725, 8.822], [7.686, 5.974, 0.48], [2.923, 2.994, 0.192], [6.701, 0.151, 2.128], [9.189, 1.418, 3.836], [8.234, 7.96, 2.548], [3.016, 7.006, 1.153], [0.062, 5.762, 0.811], [5.618, 5.632, 3.07], [3.686, 0.928, 8.401], [0.834, 0.916, 6.052], [9.439, 6.513, 8.199], [5.606, 1.975, 5.806]]}}, "structure_relaxed_by_dft": {"cubic_cell_side_angstrom": 10.61, "positions_angstrom": {"O": [[10.401, 9.971, 7.13], [7.995, 2.777, 0.847], [5.635, 0.761, 8.988], [6.175, 8.29, 9.047], [9.518, 8.109, 9.154], [1.658, 5.978, 2.041], [1.763, 8.108, 8.0], [3.522, 0.67, 10.417], [9.551, 0.825, 10.132], [5.329, 4.998, 7.522], [9.952, 10.538, 4.721], [10.016, 1.482, 2.301], [7.253, 2.941, 9.003], [6.48, 0.456, 6.292], [4.751, 3.032, 10.341], [9.903, 2.209, 5.411], [6.966, 3.218, 6.195], [4.55, 1.405, 4.232], [2.123, 4.488, 10.167], [8.267, 9.739, 2.399], [8.085, 10.218, 8.425], [4.322, 9.677, 7.83], [9.041, 4.522, 7.329], [9.8, 7.367, 6.626], [8.232, 5.508, 5.124], [1.899, 1.928, 4.864], [9.177, 5.748, 10.068], [3.918, 6.709, 9.966], [5.403, 6.151, 5.126], [1.475, 6.971, 10.514], [0.515, 5.7, 8.433], [6.577, 8.516, 6.448], [0.396, 7.762, 3.962], [8.633, 3.358, 3.724], [2.963, 4.86, 4.286], [2.545, 2.416, 8.857], [0.169, 5.074, 4.193], [7.209, 7.598, 1.003], [7.321, 1.312, 3.595], [0.903, 9.826, 10.14], [5.599, 3.835, 3.52], [8.535, 8.241, 4.554], [2.364, 0.155, 7.195], [10.358, 3.32, 9.516], [3.083, 7.596, 3.18], [0.697, 4.092, 6.411], [4.017, 7.092, 7.467], [4.489, 1.824, 7.112], [5.293, 9.637, 2.557], [7.11, 5.007, 2.016], [3.089, 8.868, 1.092], [6.936, 0.189, 0.378], [1.317, 1.792, 0.583], [6.507, 5.474, 9.768], [7.432, 6.352, 7.535], [6.703, 7.212, 3.481], [4.099, 9.225, 5.114], [4.294, 3.56, 5.614], [2.494, 6.868, 5.627], [9.491, 6.759, 1.83], [10.386, 4.148, 1.363], [0.51, 1.835, 7.547], [2.351, 0.069, 2.699], [4.487, 5.997, 1.809], [1.526, 9.449, 5.414], [3.093, 3.012, 2.118], [2.732, 4.904, 7.684], [5.886, 1.906, 1.748]], "Ta": [[6.328, 1.954, 10.386], [7.21, 7.057, 5.451], [7.13, 4.278, 7.712], [1.597, 6.285, 3.946], [2.969, 8.901, 6.669], [9.642, 4.144, 5.4], [3.302, 2.818, 3.986], [2.1, 10.605, 0.729], [2.32, 6.497, 8.804], [6.361, 9.882, 7.834], [1.091, 3.588, 8.229], [9.931, 2.373, 0.543], [10.265, 8.768, 5.397], [3.878, 5.376, 6.124], [3.623, 9.401, 3.306], [9.91, 9.919, 8.951]], "Ti": [[7.097, 3.15, 2.651], [5.496, 6.716, 8.769], [7.649, 5.969, 0.491], [2.941, 3.013, 0.183], [6.686, 0.142, 2.13], [9.163, 1.409, 3.847], [8.227, 7.974, 2.545], [3.04, 7.031, 1.137], [0.073, 5.782, 0.815], [5.632, 5.649, 3.085], [3.678, 0.934, 8.365], [0.8, 0.905, 6.072], [9.423, 6.476, 8.218], [5.634, 1.921, 5.718]]}}, "run_times": ["melt and quench on the learned potential PET-MAD-S 1.6 (with VASP's single points, to correct its pressure), 6 runs (98 to 102 atoms): 4,567 to 12,454 s each on 4 vCPUs (AMD EPYC, Intel Xeon).", "r²SCAN+rVV10 relaxation in VASP, 6 runs (98 to 102 atoms): 678 to 2,028 s each on 16 vCPUs (AMD EPYC, Intel Xeon).", "r²SCAN response to a field in VASP, 4 runs (98 to 102 atoms): 1,028 to 2,918 s each on 16 vCPUs (AMD EPYC, Intel Xeon).", "r²SCAN+rVV10 force constants in VASP, 4 runs (98 to 102 atoms): 632 to 1,084 s each on 16 vCPUs (AMD EPYC, Intel Xeon).", "r²SCAN+rVV10 elastic constants in VASP, 6 runs (98 to 102 atoms): 911 to 2,391 s each on 16 vCPUs (AMD EPYC, Intel Xeon).", "HSE06 levels in VASP, 4 runs (98 to 102 atoms): 230 to 452 s each on 16 vCPUs (AMD EPYC, Intel Xeon).", "r²SCAN optical spectrum in VASP, 4 runs (98 to 102 atoms): 550 to 944 s each on 16 vCPUs (AMD EPYC, Intel Xeon)."]}